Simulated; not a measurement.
{"formula": "BC20BrF14", "space_group": "P-1", "property": "Bader charges", "method": {"name": "r²SCAN+rVV10, with Bader's analysis of the density", "program": "our DFT code", "known_error": "In our tests on over 100 crystals, our DFT code's and VASP's mean charges of an element differed by 0.01 e in the median, and by about 0.3 e at most, in perchlorates, where our DFT code's match a calculation with all the electrons."}, "notes": ["Sites are numbered by element in the order of the structure's list, and are given only where an element's atoms differ by 0.05 e or more.", "A Bader charge is not an oxidation state: in a salt it's usually smaller, and in an alloy it also counts how the atoms share the space.", "Our own script averages the atoms' charges, and gives any maximum of the density on a bond between two like atoms of a non-metal or metalloid to those atoms."], "caution": "The crystal's structure or ground state is in some doubt; see the notes after the results.", "values": {"mean_charges_e": {"B": 1.99, "C": 0.4, "Br": -0.59, "F": -0.67}, "charges_of_unlike_sites_e": {"C1": 0.01, "C2": 0.63, "C3": 0.05, "C4": -0.54, "C5": 0.58, "C6": -0.58, "C7": 0.59, "C8": 0.09, "C9": 0.1, "C10": 0.67, "C11": 0.61, "C12": 0.6, "C13": 0.63, "C14": 0.61, "C15": 0.59, "C16": 0.66, "C17": 0.67, "C18": 0.67, "C19": 0.67, "C20": 0.65}, "mean_basin_volumes_Å3": {"B": 3.2, "C": 8.8, "Br": 36.1, "F": 15.2}}, "structure": {"cell": {"a": 8.938, "b": 9.943, "c": 10.822, "alpha": 70.92, "beta": 79.24, "gamma": 86.48}, "sites": [["B", "2i", 0.1985, 0.1803, 0.0783], ["C", "2i", 0.0369, 0.7509, 0.9912], ["C", "2i", 0.0504, 0.8272, 0.5789], ["C", "2i", 0.0595, 0.7736, 0.8469], ["C", "2i", 0.0799, 0.1881, 0.2004], ["C", "2i", 0.0821, 0.1601, 0.3328], ["C", "2i", 0.1098, 0.2216, 0.9599], ["C", "2i", 0.1522, 0.3734, 0.7207], ["C", "2i", 0.1595, 0.7063, 0.0685], ["C", "2i", 0.1706, 0.2449, 0.8195], ["C", "2i", 0.1865, 0.7951, 0.6247], ["C", "2i", 0.1914, 0.7703, 0.7593], ["C", "2i", 0.1929, 0.7809, 0.1491], ["C", "2i", 0.2155, 0.3974, 0.5885], ["C", "2i", 0.2464, 0.5852, 0.0676], ["C", "2i", 0.2549, 0.1404, 0.7769], ["C", "2i", 0.301, 0.2918, 0.5503], ["C", "2i", 0.31, 0.7405, 0.2213], ["C", "2i", 0.3195, 0.1613, 0.6452], ["C", "2i", 0.3618, 0.541, 0.1411], ["C", "2i", 0.3941, 0.6196, 0.2176], ["Br", "2i", 0.4081, 0.1377, 0.0721], ["F", "2i", 0.0448, 0.8473, 0.4518], ["F", "2i", 0.077, 0.4814, 0.7527], ["F", "2i", 0.1139, 0.8978, 0.1551], ["F", "2i", 0.1979, 0.5235, 0.4979], ["F", "2i", 0.208, 0.1171, 0.3842], ["F", "2i", 0.2161, 0.506, -0.0034], ["F", "2i", 0.2707, 0.0121, 0.8652], ["F", "2i", 0.3139, 0.7851, 0.5437], ["F", "2i", 0.3276, 0.743, 0.7946], ["F", "2i", 0.3446, 0.8172, 0.2919], ["F", "2i", 0.365, 0.3163, 0.4242], ["F", "2i", 0.3973, 0.0577, 0.6095], ["F", "2i", 0.4424, 0.4253, 0.1378], ["F", "2i", 0.4925, 0.419, 0.7146]], "relaxed_in": "r²SCAN+rVV10", "starting_structure": "a measured one from the Crystallography Open Database"}, "ground_state": {"method": "r²SCAN+rVV10", "program": "our DFT code", "energy_above_hull_meV_per_atom": 418, "magnetic_order": "none"}, "notes_on_the_results": {"notes": ["The basins leave out 4% of the cell, where the density is under 0.001 electrons per bohr³.", "The remaining notes are on the crystal's structure and ground state.", "Its volume ends 5% smaller than in the measured structure from which it began. The calculation leaves out thermal and zero-point expansion.", "In our tests on crystals of molecules, so narrow a gap in r²SCAN+rVV10 was typically 25 to 40% narrower than HSE06's, which may itself be too narrow."]}, "run_times": {"this_property": ["Our DFT code, r²SCAN+rVV10 single point with Bader charges (72 atoms, 48 k-points): 88 s on 16 vCPUs (Intel Xeon)."]}}